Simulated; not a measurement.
{"formula": "BaPH", "space_group": "R3m", "property": "lattice thermal conductivity", "of": {"temperature_K": 600}, "method": {"name": "the phonons' Boltzmann equation with three-phonon, four-phonon and isotope scattering, and wave-like tunnelling between branches, on forces from r²SCAN", "program": "The DFT code, phono3py 4.13 and FourPhonon 1.3, with our own scripts for the force constants", "known_error": "In our tests near 300 K, some in PBEsol, crystals that were too anharmonic for this method or had imaginary modes came out at 0.3 to 4 times the measured value."}, "notes": ["The crystal is taken as perfectly ordered, and any mixing of its elements on one kind of site, as in a solid solution, would usually lower the conductivity, and greatly if their masses differ widely.", "Wavevectors q are in the reciprocal axes of the conventional cell."], "caution": "Some of these results are doubtful; see the notes after them.", "structure": {"cell": {"a": 4.924, "c": 10.667}, "sites": [["Ba", "3a", 0, 0, 0], ["P", "3a", 0, 0, 0.4968], ["H", "3a", 0, 0, 0.3617]], "relaxed_in": "r²SCAN", "starting_structure": "a calculated one from the Open Quantum Materials Database"}, "values": {"conductivity_W_per_m_K": null}, "ground_state": {"method": "r²SCAN", "program": "dft", "energy_above_hull_meV_per_atom": 0, "magnetic_order": "none"}, "notes_on_the_results": {"notes": ["The conductivity isn't settled, since in displacements as large as thermal motion's at 600 K the cubic forces are 40.3% of the harmonic ones, and we trust force constants of the lattice at rest only up to 30%. The fitted force constants give no imaginary phonon.", "The calculation gives its phonons a mean width of 29.9% of their frequencies, counting none as over 100%, which is too wide for the method, whose limit is 8%. That width may be the method's error, since the crystal has stiff bonds, with phonons up to 2218 cm⁻¹, and where such bonds swing, as in a molecular ion, this method can overstate four-phonon scattering. Without four-phonon scattering, whose calculated rates are unsure once they are so high, the mean width would be 3.1%. The solution itself came to 1.81 W/(m K), as a mean over directions. That and the figures below may be far off, and count as no values. In our tests, crystals that were too anharmonic mostly came out at 0.4 to 0.9 times their measured conductivities, but CuI at 4 times. The force constants were fitted to the forces in 128 randomly displaced supercells, with Born charges found by perturbation theory with r²SCAN.", "By direction, the solution came to 1.36 W/(m K) in the plane of a and b, and 2.72 along c.", "The heat capacity is 1.45 MJ/(m³ K). In displacements as large as classical thermal motion's, the cubic forces are 40% of the harmonic ones. The strongest bonds set that figure, which says little of a loosely held atom. Over all the modes, most of which carry little heat, the phonons' widths are on average 29.9% of their frequencies, and would be 3.1% without four-phonon scattering. Four-phonon collisions make 27% of the scattering of those that carry the heat.", "Half of the heat is carried by phonons below 46 cm⁻¹, and nine tenths below 89, in a spectrum that reaches 2218 and whose widest gap runs from 530 to 2206. Half is carried by free paths of over 11 nm, in modes that hold 2.0% of the heat capacity. Half is carried by phonons that are faster than 2.1 km/s, and half by those that live longer than 5.2 ps. These medians follow whichever modes still carry the heat, so more scattering can raise them.", "By frequency, in steps of 20 cm⁻¹ from zero, the shares of the heat are 25, 19, 24, 20, 6 and 2%, with 4% above 120. By branch, counted from the lowest at each wavevector, the first 6 carry 32, 29, 36, 0, 0 and 3%, and the other 3 together 0%.", "These are the 8 modes with the largest shares of the heat on this mesh of 6,069 wavevectors, each with its number of equivalent wavevectors, its frequency, speed and lifetime, and their joint share: branch 3 at q = (0, 0, 1/7), ×2, 16 cm⁻¹, 3.5 km/s, 250 ps, 7.6%; branch 3 at q = (1/17, 0, 0), ×6, 19 cm⁻¹, 4.3 km/s, 31 ps, 4.0%; branch 2 at q = (0, 1/17, 1/7), ×6, 13 cm⁻¹, 2.0 km/s, 130 ps, 3.3%; branch 1 at q = (1/17, 0, 1/7), ×6, 14 cm⁻¹, 2.4 km/s, 75 ps, 2.6%; branch 2 at q = (1/17, 0, 0), ×6, 11 cm⁻¹, 2.7 km/s, 32 ps, 1.6%; branch 1 at q = (1/17, 0, 0), ×6, 11 cm⁻¹, 2.5 km/s, 34 ps, 1.5%; branch 3 at q = (1/17, 0, 1/7), ×6, 24 cm⁻¹, 3.7 km/s, 12 ps, 1.0%; branch 2 at q = (1/17, 1/17, 1/7), ×12, 21 cm⁻¹, 2.9 km/s, 12 ps, 0.9%. The modes nearest Γ also stand for the longer waves that the mesh misses, so their shares, and those of the lowest frequencies, depend on the mesh. The four-phonon rates are sampled at random, so the lifetime and share of a mode that is scattered mostly that way can be far off.", "It would be the same with one isotope of each element, and the same by relaxation times, which treat every collision as resisting the flow. Tunnelling between modes gives 21% of it, or 0.39 W/(m K), which is left out of the shares of the heat above. Our own correction for the longest sound waves, which phono3py's mesh samples poorly, gives 8% of the conductivity. In grains of 100 nm, whose walls scatter every phonon, it is 1.46 W/(m K), or 81% as much. That includes 0.39 W/(m K) of tunnelling, which was calculated again with the walls' scattering added to the modes' widths. Of the heat in those grains, tunnelling aside, half is carried below 54 cm⁻¹ and nine tenths below 95, and the lowest three branches carry 95%. With tunnelling, the conductivity within such a grain is 1.14 W/(m K) along a, 1.14 along b and 2.12 along c. Tunnelling isn't calculated again for the mean value with one isotope of each element, but is held at 0.39 W/(m K). No value is given without four-phonon scattering, since it came out over three times as high or unphysical, as can happen where a mode has almost no three-phonon decay on the mesh.", "By the fitted force constants, the lowest optical mode at Γ is 132 cm⁻¹, moving the atoms mostly along c, with 78% of its kinetic energy on P and 19% on Ba; and the lowest mode of the waves that double the cell, at q = (0, 1/2, 1), is 59 cm⁻¹, moving the atoms mostly perpendicular to c, with 86% of its kinetic energy on Ba and 14% on P. A mode can be low because its atoms are heavy, so these shares needn't show which atom is held most loosely.", "At 600 K its phonons are strongly damped. Heat then also shifts their frequencies, which is left out, and can change the value by a third or more. The widths and the four-phonon share may be too high, and the conductivity too low, since the crystal has stiff bonds, with phonons up to 2218 cm⁻¹, and where such bonds swing, as in a molecular ion, this method can overstate four-phonon scattering. Hydrogen's zero-point motion is large, and its effect on the force constants is left out. In our test, r²SCAN gave LiH 1.5 times its measured conductivity, and NaH 3 times a pressed pellet's.", "A separate calculation of its harmonic spectrum, by frozen waves, found no imaginary mode at its own wavevectors.", "The remaining notes are on the crystal's structure and ground state.", "At its size, the gap in r²SCAN is typically 20 to 40% too narrow, by our tests, and can be under half the real one."]}, "run_times": {"this_property": ["Drawing of randomly displaced supercells: 1 s on 4 vCPUs (AMD EPYC).", "r²SCAN single point, 120 runs: from 5 s (24 atoms, 2×2×2 k-mesh) to 10 s (30 atoms, 12 k-points) on 4 vCPUs (AMD EPYC), summing to 14 min.", "r²SCAN single point, 12 runs: from 4 s (27 atoms, 16 k-points) to 11 s (30 atoms, 3×3×3 k-mesh) on 16 vCPUs, summing to 84 s.", "r²SCAN DFPT permittivity and Born charges with their ground state (3 atoms, 7×7×7 k-mesh, further k-points of its own for the field's response): 8 s on 4 vCPUs (AMD EPYC).", "phono3py and FourPhonon, phonon Boltzmann transport with three-phonon scattering and randomly sampled four-phonon processes, after a fit of force constants to given forces (3 atoms, 6,069 three-phonon q-points): 4.0 min on 16 vCPUs (Intel Xeon).", "Together these used 2.4 vCPU-hours."]}}